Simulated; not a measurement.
{"formula": "Na5Ti2F13", "space_group": "C2/m", "property": "relaxed structure and formation energy", "method": {"name": "r²SCAN", "program": "dft", "known_error": "On oxides and halides in our tests, it missed measured formation enthalpies by 0.07 eV per atom and volumes by 1% on average. Its competing phases and elements may have used any of our builds. Put on one zero, their energies agreed within 0.13 meV per atom in nine of ten, but about one magnetic run in fifty ended in another state."}, "notes": ["A learned potential took the relaxation's first steps, and DFT finished it. No distortion of lower symmetry was looked for, except any that an order of spins or orbitals brings, so the crystal may be unstable against one.", "The hull is built from a list of measured and predicted phases of these elements, in the same method. Most of those were relaxed by a learned potential and then loosely by DFT, which in a few left the potential's cell as it was.", "In our tests the cohesive energies of 22 transition metals missed by 0.4 eV per atom on average, and a compound carries its elements' errors in proportion.", "A label such as Na1 counts that element's sites, in the structure's order.", "The formation energy is relative to bcc Na, ω-Ti (lower in r²SCAN than its usual form) and F₂ molecules.", "Our list of phases has no other structure of this formula, so none was compared.", "The gap of a halide in r²SCAN is typically 25 to 35% too narrow, by our tests."], "structure": {"cell": {"a": 11.142, "b": 5.368, "c": 8.172, "beta": 96.76}, "sites": [["Na", "2a", 0, 0, 0], ["Na", "4i", 0.1584, 0, 0.4296], ["Na", "4i", 0.2791, 0, 0.8447], ["Ti", "4i", 0.4258, 0, 0.2581], ["F", "2d", 0, 0.5, 0.5], ["F", "8j", 0.0562, 0.2691, 0.2515], ["F", "8j", 0.1334, 0.2829, 0.9225], ["F", "8j", 0.178, 0.2697, 0.6431]], "relaxed_in": "r²SCAN", "before_relaxation": {"source": "a guess, made by putting other elements into another crystal's structure, and relaxing or resizing it with learned potentials", "space_group": "C2/m", "cell": {"a": 11.169, "b": 5.343, "c": 8.155, "beta": 97.06}, "sites": [["Na", "2a", 0, 0, 0], ["Na", "4i", 0.1577, 0, 0.4294], ["Na", "4i", 0.2802, 0, 0.8452], ["Ti", "4i", 0.4253, 0, 0.2587], ["F", "2d", 0, 0.5, 0.5], ["F", "8j", 0.0558, 0.2687, 0.2511], ["F", "8j", 0.134, 0.2821, 0.9221], ["F", "8j", 0.1786, 0.269, 0.6429]]}}, "values": {"formation_energy_eV_per_atom": -3.377, "energy_above_hull_meV_per_atom": 37, "cohesive_energy_eV_per_atom": 4.69, "band_gap_eV": 4.55, "gap_is_direct": false, "least_direct_gap_eV": 4.59, "density_g_per_cm3": 3.13, "volume_Å3_per_atom": 12.14, "magnetic_order": "none", "dimensions_of_bonding": 3, "is_polar": false, "nearest_neighbours_Å": {"Ti–F": 1.91, "Na–F": 2.26}, "neighbours": {"Na1 and Na3": "8 F at 2.27 to 2.53 Å [distorted NaF₈ cube]", "Na2": "6 F (4 at 2.26 and 2 at 2.34 Å) [distorted NaF₆ trigonal prism]", "Ti": "7 F (2 at 1.91, 4 at 1.93 and 1 at 2.05 Å)", "F1": "2 Ti at 2.05 Å (180° apart)", "F2, F3 and F4": "1 Ti at 1.91 to 1.93 Å and 3 Na at 2.26 to 2.53 Å"}, "shortest_distances_of_other_pairs_Å": {"Na–Ti": 3.44, "Na–Na": 3.48}, "lowest_mixture_of_other_formulas": [{"formula": "Na2TiF6", "space_group": "P321", "share_of_atoms": 0.9, "formation_energy_eV_per_atom": -3.466, "structure_is_from": "the Materials Project"}, {"formula": "NaF", "space_group": "Fm-3m", "share_of_atoms": 0.1, "formation_energy_eV_per_atom": -2.951, "structure_is_from": "the Materials Project"}], "energy_above_that_mixture_meV_per_atom": 37}, "notes_on_the_results": {"notes": ["Through their 8 F, Na1 and Na3 each share edges with 8 Na and 4 Ti. Through its 6 F, Na2 shares edges with 6 Na and 1 Ti, and corners with 4 Ti. Through its 7 F, Ti shares edges with 7 Na, and corners with 4 Na and 1 Ti.", "The relaxed crystal is itself among the listed phases, one built by analogy with a form of Na₅Hf₂F₁₃.", "No moments survive from a start with parallel spins.", "The band gap is indirect, from the zone-boundary point k = (1, 0, −0.5) to Γ. The least direct gap lies at a point near k = (0.84, 0, −0.19). Here k is in the reciprocal axes of the conventional cell."]}, "run_times": {"relaxation_and_ground_state": ["The learned potential PET-MAD, first guess at the structure, which DFT may not use (20 atoms): 13 s on 4 vCPUs (AMD EPYC).", "r²SCAN single point (20 atoms, 50 k-points, spin-polarised): 28 s on 4 vCPUs (Intel Xeon).", "r²SCAN single point (20 atoms, 180 k-points): 7 s on 16 vCPUs (Intel Xeon).", "r²SCAN relaxation (20 atoms, 50 k-points, 5 steps): 9 s on 16 vCPUs (Intel Xeon).", "r²SCAN single point with band energies, 2 runs (20 atoms, 50 k-points): 10 s (bands at 62 k-points) and 12 s (bands at 90 k-points) on 16 vCPUs (Intel Xeon).", "r²SCAN single point with band energies (20 atoms, 50 k-points, bands at 10 k-points): 13 s on 4 vCPUs (Intel Xeon).", "Together these used 14 vCPU-minutes."]}}